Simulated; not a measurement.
{"material": "amorphous Ge₁₉Te₄₇Se₃₄", "nominal_atomic_percent": {"Ge": 19.0, "Se": 34.0, "Te": 47.0}, "how_its_cells_were_made": "A learned potential (a NEP) cooled 6 melts of about 100 atoms (starting temperature 1200 K) at 0.7 K/ps, under 0.3 GPa, and another, PET-MAD, annealed them. VASP, in r²SCAN+rVV10 without spin, then relaxed each glass's atoms and volume at 0 K. The melts were cooled under a load, which was chosen to bring six trial glasses near their measured densities. So fast a quench leaves more disorder than a real glass has, and the composition may really crystallise or unmix.", "cell": "Number 4 of 6. One cell's values scatter about the glass's.", "atoms_in_the_cell": {"Ge": 19, "Se": 34, "Te": 47}, "structure": {"method": "A learned potential's quench, last relaxed in r²SCAN+rVV10 by our DFT code.", "cubic_cell_side_angstrom": 14.99, "positions_angstrom": {"Ge": [[8.3, 5.85, 1.13], [12.19, 11.89, 2.92], [3.64, 0.02, 8.36], [1.39, 5.88, 0.04], [10.94, 0.33, 10.16], [1.65, 12.96, 10.5], [6.41, 9.51, 11.66], [12.42, 10.85, 14.51], [0.18, 10.52, 12.98], [4.55, 2.97, 8.41], [10.35, 8.95, 1.78], [2.95, 9.59, 11.14], [0.7, 2.39, 0.11], [3.7, 10.95, 3.47], [8.23, 12.99, 11.23], [4.52, 14.1, 4.86], [10.53, 3.25, 0.03], [4.07, 3.98, 13.41], [6.74, 8.82, 2.1]], "Se": [[10.95, 9.0, 14.45], [13.08, 11.35, 12.26], [10.27, 6.61, 2.26], [2.54, 1.44, 1.24], [12.31, 9.51, 3.02], [4.5, 8.54, 12.73], [11.04, 8.4, 8.71], [7.26, 0.12, 11.47], [2.86, 13.69, 6.56], [3.88, 13.87, 10.42], [7.26, 7.68, 0.07], [10.96, 10.99, 6.51], [14.98, 4.3, 1.25], [1.25, 11.42, 8.87], [5.45, 2.17, 14.0], [13.95, 0.87, 14.76], [8.54, 14.21, 2.22], [12.41, 2.23, 10.63], [8.45, 4.25, 14.4], [2.42, 2.02, 8.98], [11.46, 12.64, 0.74], [14.63, 10.26, 0.3], [2.2, 11.82, 12.67], [14.1, 1.71, 3.6], [5.91, 3.42, 10.29], [0.79, 8.61, 11.79], [3.69, 5.36, 0.33], [5.65, 1.02, 7.61], [10.6, 13.31, 11.48], [10.79, 3.34, 2.42], [6.5, 12.85, 5.23], [12.09, 14.46, 8.21], [8.55, 10.34, 2.52], [3.45, 13.23, 2.92]], "Te": [[8.19, 5.5, 8.36], [5.32, 10.54, 5.47], [14.73, 12.65, 3.0], [4.85, 5.48, 11.4], [14.15, 8.81, 6.71], [6.61, 4.91, 2.82], [4.51, 9.82, 1.28], [7.45, 11.4, 13.15], [8.09, 7.46, 11.42], [1.41, 10.11, 4.51], [7.89, 11.84, 8.91], [7.95, 1.05, 3.96], [1.7, 2.94, 12.66], [3.42, 0.44, 14.06], [2.82, 8.17, 8.73], [5.26, 1.34, 3.68], [10.67, 12.85, 4.84], [3.12, 8.09, 5.35], [1.42, 5.64, 8.4], [10.51, 0.89, 13.94], [10.36, 2.06, 6.96], [1.01, 7.87, 1.72], [8.26, 3.76, 6.18], [2.59, 2.9, 5.01], [14.94, 14.78, 11.26], [2.54, 6.19, 3.37], [9.01, 7.96, 7.32], [5.41, 6.93, 8.35], [0.82, 5.63, 12.49], [0.58, 13.94, 14.12], [8.09, 14.97, 14.8], [12.01, 4.29, 7.81], [13.36, 11.26, 7.73], [14.44, 5.83, 4.61], [8.63, 1.16, 9.38], [5.45, 10.71, 9.53], [0.27, 3.66, 6.24], [10.32, 8.97, 11.16], [12.39, 4.58, 13.8], [13.9, 6.87, 8.73], [4.33, 4.89, 6.63], [14.54, 14.57, 4.94], [14.44, 0.51, 8.44], [6.66, 7.25, 4.21], [11.68, 1.05, 2.97], [11.74, 5.51, 5.38], [11.05, 4.24, 11.45]]}}, "density": {"method": "The volume that VASP's r²SCAN+rVV10 gave after the learned potential's quench.", "known_error": "It was about 4% under the measured density in 32 chalcogenide glasses and films.", "g_per_cm3": 4.96}, "thermal_conductivity": {"method": "Calculated by the harmonic theory of Allen and Feldman, in r²SCAN+rVV10 without spin, by our plane-wave PAW DFT code. That relaxed the cell's atoms again at its volume, to 0.003 eV/Å, and found its force constants by perturbation theory, at 300 eV and Γ. They were interpolated to 4×4×4 wavevectors. The long-ranged forces of the Born charges are left out in this cell, where the filled and empty levels at that k-point, which may be a defect's, lie within 0.5 eV, and the levels there are smeared by 0.05 eV. A mode's diffusivity sums its couplings to the others by the heat flux, and we gave that sum's delta function a Gaussian's standard deviation of 0.31 meV, which is four spacings of the lower half of the modes. The modes have Bose–Einstein statistics, and the structure is frozen at every temperature. Anharmonicity, the long free paths of sound waves, any electrons' heat and a film's interfaces are left out.", "known_error": "It usually reads low, and it failed its check on changes. For about 35 chalcogenide glasses and films at room temperature, it gave a median of about 0.75 of the measured value, and 0.6 to 1.15 for eight in ten. Most bulk selenides read about 0.7, as did Ge₂Sb₂Te₅, the best-measured film, while one laboratory's films and two Te-rich glasses mostly read high. It followed the changes among bulk Ge–Ga–Se glasses, but among like tellurides it did worse than assuming none. Other temperatures are unchecked, and many such glasses soften or crystallise below 600 K.", "at_300_k_w_per_m_k": 0.12, "along_x_y_and_z_at_300_k_w_per_m_k": [0.123, 0.13, 0.108], "by_temperature_w_per_m_k": {"100 K": 0.113, "150 K": 0.117, "200 K": 0.119, "250 K": 0.12, "300 K": 0.12, "400 K": 0.121, "500 K": 0.121, "600 K": 0.121}}, "run_times": ["r²SCAN+rVV10 relaxation, perturbation theory and Allen–Feldman sums in our DFT code (100 atoms): 2,753 s on 16 vCPUs (AMD EPYC)."]}